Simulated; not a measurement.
{"material": "amorphous As₂₈Ge₂₆Se₂₈Te₁₈", "nominal_atomic_percent": {"As": 28.0, "Ge": 26.0, "Se": 28.0, "Te": 18.0}, "how_its_cells_were_made": "A learned potential (a NEP) cooled 6 melts of about 100 atoms (starting temperature 1200 K) at 0.7 K/ps, under 0.3 GPa, and another, PET-MAD, annealed them. VASP, in r²SCAN+rVV10 without spin, then relaxed each glass's atoms and volume at 0 K. The melts were cooled under a load, which was chosen to bring six trial glasses near their measured densities. So fast a quench leaves more disorder than a real glass has, and the composition may really crystallise or unmix.", "cell": "Number 1 of 6. One cell's values scatter about the glass's.", "atoms_in_the_cell": {"As": 28, "Ge": 26, "Se": 28, "Te": 18}, "structure": {"method": "A learned potential's quench, last relaxed in r²SCAN+rVV10 by our DFT code.", "cubic_cell_side_angstrom": 14.136, "positions_angstrom": {"As": [[6.55, 6.84, 13.68], [3.87, 3.96, 2.37], [0.86, 4.72, 11.84], [10.24, 10.54, 7.38], [4.1, 13.01, 5.2], [6.65, 5.86, 9.65], [10.67, 7.22, 0.46], [7.41, 8.76, 2.32], [12.02, 0.81, 3.77], [12.15, 11.61, 8.55], [6.05, 5.81, 6.03], [10.65, 8.16, 7.98], [4.14, 1.5, 2.0], [1.98, 3.37, 3.9], [7.03, 9.23, 14.03], [13.14, 4.43, 9.47], [2.13, 10.47, 8.28], [1.6, 8.5, 3.46], [14.1, 9.42, 13.22], [12.51, 11.07, 12.24], [1.2, 13.27, 12.87], [10.51, 9.72, 11.74], [7.2, 1.76, 4.48], [12.15, 0.54, 10.26], [5.72, 10.07, 3.61], [12.35, 2.81, 11.2], [6.21, 6.63, 2.05], [1.68, 1.29, 2.49]], "Ge": [[11.9, 4.76, 3.75], [6.7, 1.93, 0.9], [0.65, 0.13, 6.22], [5.19, 12.76, 12.24], [9.49, 9.33, 13.99], [12.46, 13.28, 6.8], [6.68, 1.57, 11.54], [8.41, 10.69, 9.06], [0.16, 5.64, 1.1], [10.25, 6.44, 2.79], [11.77, 7.95, 5.82], [1.84, 9.85, 11.67], [0.95, 11.32, 0.29], [9.97, 3.35, 11.49], [4.81, 1.13, 4.33], [11.68, 12.09, 0.23], [10.48, 1.44, 1.86], [0.63, 2.75, 8.63], [13.84, 10.0, 7.76], [3.23, 10.51, 0.78], [3.24, 1.83, 11.22], [12.84, 5.75, 5.85], [8.86, 6.03, 13.41], [6.38, 12.68, 6.13], [5.25, 9.0, 7.85], [2.4, 4.7, 0.52]], "Se": [[7.14, 0.09, 13.41], [7.56, 11.39, 4.51], [6.33, 11.66, 8.31], [0.32, 0.56, 9.58], [2.21, 8.44, 9.81], [1.37, 2.92, 13.41], [5.22, 0.3, 10.17], [11.34, 0.24, 13.95], [3.42, 13.9, 13.59], [1.36, 13.6, 4.0], [9.63, 11.31, 1.13], [13.25, 5.88, 13.08], [3.98, 9.83, 12.75], [3.26, 9.72, 6.35], [13.71, 7.55, 2.4], [10.22, 8.43, 4.08], [2.81, 3.37, 9.2], [3.68, 2.84, 5.56], [13.42, 9.64, 5.45], [13.2, 3.7, 2.08], [11.13, 13.0, 4.81], [3.28, 8.3, 1.74], [7.73, 0.51, 6.41], [8.01, 0.43, 2.57], [0.16, 2.46, 6.28], [11.61, 4.57, 7.57], [1.7, 12.08, 10.82], [8.69, 1.78, 10.24]], "Te": [[4.48, 6.23, 8.14], [1.06, 6.33, 6.82], [2.96, 6.2, 12.57], [5.1, 11.97, 1.81], [12.94, 8.07, 9.27], [10.46, 2.81, 4.74], [7.36, 8.51, 10.22], [9.25, 3.51, 14.02], [9.13, 11.9, 11.25], [7.02, 8.25, 5.9], [7.91, 4.85, 7.63], [13.37, 11.7, 2.15], [8.04, 5.0, 3.05], [2.91, 13.67, 7.46], [2.71, 6.43, 4.62], [10.98, 0.92, 7.96], [5.24, 3.57, 12.2], [9.58, 5.88, 10.87]]}}, "density": {"method": "The volume that VASP's r²SCAN+rVV10 gave after the learned potential's quench.", "known_error": "It was about 4% under the measured density in 32 chalcogenide glasses and films.", "g_per_cm3": 4.99}, "thermal_conductivity": {"method": "Calculated by the harmonic theory of Allen and Feldman, in r²SCAN+rVV10 without spin, by our plane-wave PAW DFT code. That relaxed the cell's atoms again at its volume, to 0.003 eV/Å, and found its force constants by perturbation theory, at 300 eV and Γ. They were interpolated to 4×4×4 wavevectors, with the long-ranged forces of the Born charges. A mode's diffusivity sums its couplings to the others by the heat flux, and we gave that sum's delta function a Gaussian's standard deviation of 0.4 meV, which is four spacings of the lower half of the modes. The modes have Bose–Einstein statistics, and the structure is frozen at every temperature. Anharmonicity, the long free paths of sound waves, any electrons' heat and a film's interfaces are left out.", "known_error": "It usually reads low, and it failed its check on changes. For about 35 chalcogenide glasses and films at room temperature, it gave a median of about 0.75 of the measured value, and 0.6 to 1.15 for eight in ten. Most bulk selenides read about 0.7, as did Ge₂Sb₂Te₅, the best-measured film, while one laboratory's films and two Te-rich glasses mostly read high. It followed the changes among bulk Ge–Ga–Se glasses, but among like tellurides it did worse than assuming none. Other temperatures are unchecked, and many such glasses soften or crystallise below 600 K.", "at_300_k_w_per_m_k": 0.159, "along_x_y_and_z_at_300_k_w_per_m_k": [0.165, 0.148, 0.164], "by_temperature_w_per_m_k": {"100 K": 0.144, "150 K": 0.153, "200 K": 0.156, "250 K": 0.158, "300 K": 0.159, "400 K": 0.16, "500 K": 0.161, "600 K": 0.161}}, "dielectric_response": {"method": "Perturbation theory in r²SCAN+rVV10 by our DFT code, on one shifted k-point, with the ions' part from the harmonic modes at Γ. One soft mode can dominate that part in a cell.", "known_error": "These weren't checked against measurements, and defect levels in a quenched cell's gap can inflate them. In 99 chalcogenide cells the electronic constant was a median 6% above that of a method in VASP, and the static one 9%. In this cell, the program warned that the k-points may be too few for this response.", "electronic_dielectric_constant": 11.6, "static_dielectric_constant": 15.8, "mean_born_charges_e": {"As": 0.51, "Ge": 2.04, "Se": -1.79, "Te": -0.96}}, "run_times": ["r²SCAN+rVV10 relaxation, perturbation theory with a field and Allen–Feldman sums in our DFT code (100 atoms): 1,023 s on 16 vCPUs (AMD EPYC)."]}